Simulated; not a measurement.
{"formula": "Sr2MnIr3Ge4", "space_group": "P-4m2", "property": "plasma frequency and Fermi velocity", "method": {"name": "r²SCAN", "program": "The DFT code and BoltzTraP2 26.3.1", "known_error": "In our tests on 28 metals, its plasma frequencies missed the measured ones by 13% in the median and were mostly too high, most of all in the magnets Fe and FeSn, at 1.7 and 2.6 times the measured."}, "notes": ["BoltzTraP2 interpolated the bands from 952 irreducible k-points. The sums over the Fermi surface are at 300 K, without spin–orbit coupling. The plasma frequency is Drude's, unscreened. All electrons are taken to have one mean free path λ, which isn't calculated. Correlations that make electrons heavier are left out.", "These are the figures of the magnetic order that is given, and can change much with that order.", "The remaining notes are on the crystal's structure and ground state.", "r²SCAN can give a metal moments that are too large, or that the real one lacks, and can choose the wrong order."], "structure": {"cell": {"a": 4.282, "c": 10.416}, "sites": [["Sr", "2g", 0, 0.5, 0.2536], ["Mn", "1a", 0, 0, 0], ["Ir", "1b", 0.5, 0.5, 0], ["Ir", "2g", 0, 0.5, 0.6224], ["Ge", "1c", 0.5, 0.5, 0.5], ["Ge", "1d", 0, 0, 0.5], ["Ge", "2g", 0, 0.5, 0.8678]], "relaxed_in": "r²SCAN", "starting_structure": "a calculated one from the Alexandria database"}, "values": {"plasma_frequency_eV": 3.68, "rms_fermi_velocity_1e5_m_per_s": 4.12, "resistivity_times_mean_free_path_1e-16_ohm_m2": 16.2, "lowest_plasma_frequency_eV": 1.56, "highest_plasma_frequency_eV": 4.38, "resistivity_times_mean_free_path_along_best_axis_1e-16_ohm_m2": 11.7, "resistivity_times_mean_free_path_along_worst_axis_1e-16_ohm_m2": 65.7}, "ground_state": {"method": "r²SCAN", "program": "dft", "energy_above_hull_meV_per_atom": 95, "magnetic_order": "antiferromagnetic"}, "notes_on_the_results": {"notes": ["The plasma frequency is 4.38 eV in the ab plane and 1.56 along c, with a root mean square of 3.68. On their own k-mesh, these sums have 0.58 states per eV and atom at the Fermi level.", "The resistivity times λ is 11.7 × 10⁻¹⁶ Ω m² in the ab plane and 65.7 along c, with a harmonic mean of 16.2."]}, "run_times": {"this_property": ["r²SCAN single point with band energies, 11 runs (20 atoms, 256 k-points, spin-polarised): from 38 s (bands at 40 k-points) to 9.2 min (bands at 320 k-points) on 16 vCPUs, summing to 38 min.", "BoltzTraP2, band interpolation and Boltzmann transport, 5 runs (20 atoms, 30 bands): from 6 s (156 irreducible k-points) to 20 s (952 irreducible k-points) on 4 vCPUs (Intel Xeon), summing to 51 s.", "Together these used 10 vCPU-hours."]}}